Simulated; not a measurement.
{"formula": "AgHgVO4", "space_group": "C2", "property": "Pockels effect", "method": {"name": "r²SCAN perturbation theory for χ⁽²⁾, the Raman tensors, the Born charges and the vibrations at Γ, in a clamped cell at 0 K and at low optical frequency", "program": "The DFT code, with our own scripts for combining those by Veithen, Gonze and Ghosez's formula", "known_error": "In our tests of χ⁽²⁾, from which the electrons' part follows, on 17 crystals with gaps over 1.5 eV in r²SCAN, a main entry was typically 15% from the one measured with infrared light and at worst 3 times it, in NaNO₂, and small entries were far rougher."}, "notes": ["The electrons' response keeps r²SCAN's own gap, which is about 1.7 eV on its k-mesh, though a mesh can miss the band edges. The electrons' part of r doesn't rest on the vibrations, and is given for its own best directions.", "Here x lies along a, and z is normal to a and b.", "The tests that give the known error had no compound of Hg.", "The values leave out spin–orbit coupling.", "The remaining notes are on the crystal's structure and ground state.", "A real form can lie above another if it is made at high pressure or temperature. DFT can also misrank two forms, as r²SCAN puts rutile above anatase, and hcp Co above bcc.", "r²SCAN puts Cu's and Ag's filled d levels too high, so such a compound's gap is typically 0.8 to 1.5 eV too narrow, and can close."], "caution": "The crystal's structure or ground state is in some doubt; see the notes after the results.", "values": {"largest_r_pm_per_V": null, "largest_n3r_pm_per_V": null, "largest_n3r_over_the_permittivity_along_the_field_pm_per_V": null, "largest_electrons_part_pm_per_V": 1.8, "refractive_indices_for_light_polarised": {"at θ = 68° from z and φ = 180° from x": 2.202, "along b": 2.203, "at θ = 22° from z and φ = 0° from x": 2.332}}, "structure": {"cell": {"a": 10.321, "b": 5.438, "c": 7.158, "beta": 98.43}, "sites": [["Ag", "4c", 0.1331, 0, 0.2173], ["Hg", "2a", 0, 0.5253, 0], ["Hg", "2b", 0, 0.4858, 0.5], ["V", "4c", 0.187, 0.9894, 0.7283], ["O", "4c", 0.1355, 0.1364, 0.5239], ["O", "4c", 0.117, 0.1157, 0.9029], ["O", "4c", 0.1379, 0.5419, 0.2328], ["O", "4c", 0.1434, 0.6827, 0.7146]], "relaxed_in": "r²SCAN", "starting_structure": "a measured one from the Crystallography Open Database"}, "ground_state": {"method": "r²SCAN", "program": "dft", "energy_above_hull_meV_per_atom": 28, "magnetic_order": "none"}, "notes_on_the_results": {"notes": ["No r is given. A polar vibration, at 12i cm⁻¹, is too near zero to tell whether the crystal would distort, since for such a vibration a real frequency under 22 cm⁻¹ can't be told from an imaginary one. That vibration's kinetic energy is 37% O, 29% Ag, 22% Hg and 12% V.", "The remaining notes are on the crystal's structure and ground state.", "The crystal lies 28 meV per atom above another structure of this formula, one from our own calculations in space group P-1."]}, "run_times": {"this_property": ["r²SCAN DFPT Raman tensors and χ⁽²⁾ with their ground state (14 atoms, 100 k-points, further k-points of its own for the field's response): 2.1 min on 16 vCPUs (Intel Xeon).", "r²SCAN DFPT Γ-point phonons, permittivity and Born charges with their ground state (14 atoms, 72 k-points, further k-points of its own for the field's response): 45 s on 16 vCPUs (AMD EPYC).", "r²SCAN DFPT Γ-point phonons with their ground state (14 atoms, 288 k-points): 3.1 min on 16 vCPUs (Intel Xeon).", "Together these used 96 vCPU-minutes."]}}